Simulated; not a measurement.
{"series": "X–H + H in a bond of the channel → bare X + H₂, in a cell of charge +1 (X is the site's own atom), at the dangling bond that H109 leaves in a stack of SiO₂ on Si(001) (model 3), and in stacks of the same bonding, by the channel's share of Ge", "what_changes": "the channel's share of Ge", "about": "These values are gathered from the members' own records, and the series may have further members that aren't given here. A pair of members is compared in the methods that have both. The methods disagree on it if two put it in opposite orders, each by more than any stated margin, and it's otherwise too close to tell if one is within that margin. Signs are counted likewise. A percentage is null where the mean size is within the margin. Agreement between methods doesn't show that they're right.", "quantities": [{"quantity": "the barrier from the start, in eV", "methods_and_checks": [{"for": ["25%: a dangling bond on Si, backed by two Si and one Ge (a model of the Pb1 centre), with Si₀.₇₅Ge₀.₂₅"], "about": "Plane-wave PAW DFT, with waves that fade out about a cutoff of 510 eV and end at 561, the one k-point (¼, ¼, ¼) and 0.01 eV of Gaussian smearing. A learned potential proposed each route, and r²SCAN and HSE06 each relaxed its ends and its elastic band, unless a member's note says otherwise. The other hybrids are single points on HSE06's path, and the other functionals on r²SCAN's. Each member has its own lowest route, so the partner atoms can differ, as well as what the series changes. A route has a start and an end. Each is this route's own local minimum, with the reactants or the products side by side, and their lowest form can lie well under it. A site alone was relaxed once from the clean stack's structure, with no search for lower forms. Against 10 measured activation energies of H₂'s reaction with dangling bonds and of the H's loss, with zero-point terms, HSE06 was 0.35 eV off on average (16% of their size). That missed our marks, but beat predicting no change between like cases. The others' mean misses were: HISS 0.36 eV (17%), r²SCAN 0.39 eV (18%). At the Si and Ge of a channel, its barriers counted from H₂ in the gas were on average 0.33 eV too low (21%), and its energies to free an H atom 0.48 eV too high (18%). Some of the measured barriers count from H₂ dissolved in the oxide, which could move that first error by 0.1 eV (6%) either way. Those are all in Si, SiGe, SiC or SiO₂, and no other material's, passivant's or step's energy was checked. On SiO₂ on strained Si₀.₇₅Ge₀.₂₅(001): The disorder of so small a cell leaves a built-in field of about 0.5 V/nm in the film, in HSE06, which shifts its levels with depth. The alloy's order has two planes of pure Si and two of half Ge in turn, which a trend with depth will follow. The three planes beside interface 2 have no Ge."}, {"for": ["50%: a dangling bond on Si, backed by two Si and one Ge (a model of the Pb1 centre), with Si₀.₅Ge₀.₅"], "about": "Plane-wave PAW DFT, with waves that fade out about a cutoff of 510 eV and end at 561, the one k-point (¼, ¼, ¼) and 0.01 eV of Gaussian smearing. A learned potential proposed each route, and r²SCAN and HSE06 each relaxed its ends and its elastic band, unless a member's note says otherwise. The other hybrids are single points on HSE06's path, and the other functionals on r²SCAN's. Each member has its own lowest route, so the partner atoms can differ, as well as what the series changes. A route has a start and an end. Each is this route's own local minimum, with the reactants or the products side by side, and their lowest form can lie well under it. A site alone was relaxed once from the clean stack's structure, with no search for lower forms. Against 10 measured activation energies of H₂'s reaction with dangling bonds and of the H's loss, with zero-point terms, HSE06 was 0.35 eV off on average (16% of their size). That missed our marks, but beat predicting no change between like cases. The others' mean misses were: HISS 0.36 eV (17%), r²SCAN 0.39 eV (18%). At the Si and Ge of a channel, its barriers counted from H₂ in the gas were on average 0.33 eV too low (21%), and its energies to free an H atom 0.48 eV too high (18%). Some of the measured barriers count from H₂ dissolved in the oxide, which could move that first error by 0.1 eV (6%) either way. Those are all in Si, SiGe, SiC or SiO₂, and no other material's, passivant's or step's energy was checked. For SiO₂ on strained Si₀.₅Ge₀.₅(001), the HSE06 barrier for electrons from Si₀.₅Ge₀.₅ into amorphous SiO₂, as a mean over its interfaces, is 0.70 eV (23%) under one laboratory's measurement. On SiO₂ on strained Si₀.₅Ge₀.₅(001): The disorder of so small a cell leaves a built-in field of about 0.5 V/nm in the film, in HSE06, which shifts its levels with depth."}], "members": [{"member": "25%: a dangling bond on Si, backed by two Si and one Ge (a model of the Pb1 centre), with Si₀.₇₅Ge₀.₂₅", "note": "In HSE06 the end's H₂ is stretched, so it is bound to the site and not free. In r²SCAN the program warned that an end may lie above its minimum, which would make the barrier from it too low. In r²SCAN another route's start, with the reactants placed otherwise, lies 0.70 eV under this one's, so the barrier from there is that much higher. The two paths differ in whether Si102–H210 changes, so some of the functionals' spread may come from that.", "HSE06": 0.68, "HISS": 0.8, "r²SCAN": 0.69}, {"member": "50%: a dangling bond on Si, backed by two Si and one Ge (a model of the Pb1 centre), with Si₀.₅Ge₀.₅", "note": "In r²SCAN another route's start, with the reactants placed otherwise, lies 0.75 eV under this one's, so the barrier from there is that much higher.", "HSE06": 0.67, "HISS": 0.79, "r²SCAN": 0.68}], "agreement": {"margin": 0.05, "all methods": {"on_each_member's_sign": {"agree": 2, "disagree": 0}, "on_each_pair's_order": {"agree": 0, "disagree": 0, "too_close_to_tell": 1}}, "HISS against HSE06": {"on_each_member's_sign": {"agree": 2, "disagree": 0}, "on_each_pair's_order": {"agree": 0, "disagree": 0, "too_close_to_tell": 1}, "mean_difference": 0.12, "mean_absolute_difference_as_percent_of_the_mean_size": 17.8, "mean_absolute_difference_in_changes_between_members_as_percent_of_their_mean_size": null}, "r²SCAN against HSE06": {"on_each_member's_sign": {"agree": 2, "disagree": 0}, "on_each_pair's_order": {"agree": 0, "disagree": 0, "too_close_to_tell": 1}, "mean_difference": 0.01, "mean_absolute_difference_as_percent_of_the_mean_size": 1.5, "mean_absolute_difference_in_changes_between_members_as_percent_of_their_mean_size": null}}}, {"quantity": "the reverse barrier, in eV", "methods_and_checks": [{"for": ["25%: a dangling bond on Si, backed by two Si and one Ge (a model of the Pb1 centre), with Si₀.₇₅Ge₀.₂₅"], "about": "Plane-wave PAW DFT, with waves that fade out about a cutoff of 510 eV and end at 561, the one k-point (¼, ¼, ¼) and 0.01 eV of Gaussian smearing. A learned potential proposed each route, and r²SCAN and HSE06 each relaxed its ends and its elastic band, unless a member's note says otherwise. The other hybrids are single points on HSE06's path, and the other functionals on r²SCAN's. Each member has its own lowest route, so the partner atoms can differ, as well as what the series changes. A route has a start and an end. Each is this route's own local minimum, with the reactants or the products side by side, and their lowest form can lie well under it. A site alone was relaxed once from the clean stack's structure, with no search for lower forms. Against 10 measured activation energies of H₂'s reaction with dangling bonds and of the H's loss, with zero-point terms, HSE06 was 0.35 eV off on average (16% of their size). That missed our marks, but beat predicting no change between like cases. The others' mean misses were: HISS 0.36 eV (17%), r²SCAN 0.39 eV (18%). At the Si and Ge of a channel, its barriers counted from H₂ in the gas were on average 0.33 eV too low (21%), and its energies to free an H atom 0.48 eV too high (18%). Some of the measured barriers count from H₂ dissolved in the oxide, which could move that first error by 0.1 eV (6%) either way. Those are all in Si, SiGe, SiC or SiO₂, and no other material's, passivant's or step's energy was checked. On SiO₂ on strained Si₀.₇₅Ge₀.₂₅(001): The disorder of so small a cell leaves a built-in field of about 0.5 V/nm in the film, in HSE06, which shifts its levels with depth. The alloy's order has two planes of pure Si and two of half Ge in turn, which a trend with depth will follow. The three planes beside interface 2 have no Ge."}, {"for": ["50%: a dangling bond on Si, backed by two Si and one Ge (a model of the Pb1 centre), with Si₀.₅Ge₀.₅"], "about": "Plane-wave PAW DFT, with waves that fade out about a cutoff of 510 eV and end at 561, the one k-point (¼, ¼, ¼) and 0.01 eV of Gaussian smearing. A learned potential proposed each route, and r²SCAN and HSE06 each relaxed its ends and its elastic band, unless a member's note says otherwise. The other hybrids are single points on HSE06's path, and the other functionals on r²SCAN's. Each member has its own lowest route, so the partner atoms can differ, as well as what the series changes. A route has a start and an end. Each is this route's own local minimum, with the reactants or the products side by side, and their lowest form can lie well under it. A site alone was relaxed once from the clean stack's structure, with no search for lower forms. Against 10 measured activation energies of H₂'s reaction with dangling bonds and of the H's loss, with zero-point terms, HSE06 was 0.35 eV off on average (16% of their size). That missed our marks, but beat predicting no change between like cases. The others' mean misses were: HISS 0.36 eV (17%), r²SCAN 0.39 eV (18%). At the Si and Ge of a channel, its barriers counted from H₂ in the gas were on average 0.33 eV too low (21%), and its energies to free an H atom 0.48 eV too high (18%). Some of the measured barriers count from H₂ dissolved in the oxide, which could move that first error by 0.1 eV (6%) either way. Those are all in Si, SiGe, SiC or SiO₂, and no other material's, passivant's or step's energy was checked. For SiO₂ on strained Si₀.₅Ge₀.₅(001), the HSE06 barrier for electrons from Si₀.₅Ge₀.₅ into amorphous SiO₂, as a mean over its interfaces, is 0.70 eV (23%) under one laboratory's measurement. On SiO₂ on strained Si₀.₅Ge₀.₅(001): The disorder of so small a cell leaves a built-in field of about 0.5 V/nm in the film, in HSE06, which shifts its levels with depth."}], "members": [{"member": "25%: a dangling bond on Si, backed by two Si and one Ge (a model of the Pb1 centre), with Si₀.₇₅Ge₀.₂₅", "note": "In HSE06 the end's H₂ is stretched, so it is bound to the site and not free. In r²SCAN the program warned that an end may lie above its minimum, which would make the barrier from it too low. In r²SCAN another route's start, with the reactants placed otherwise, lies 0.70 eV under this one's, so the barrier from there is that much higher. The two paths differ in whether Si102–H210 changes, so some of the functionals' spread may come from that.", "HSE06": 0.5, "HISS": 0.56, "r²SCAN": 0.53}, {"member": "50%: a dangling bond on Si, backed by two Si and one Ge (a model of the Pb1 centre), with Si₀.₅Ge₀.₅", "note": "In r²SCAN another route's start, with the reactants placed otherwise, lies 0.75 eV under this one's, so the barrier from there is that much higher.", "HSE06": 0.7, "HISS": 0.7}], "agreement": {"margin": 0.05, "all methods": {"on_each_member's_sign": {"agree": 2, "disagree": 0}, "on_each_pair's_order": {"agree": 1, "disagree": 0}}, "HISS against HSE06": {"on_each_member's_sign": {"agree": 2, "disagree": 0}, "on_each_pair's_order": {"agree": 1, "disagree": 0}, "mean_difference": 0.03, "mean_absolute_difference_as_percent_of_the_mean_size": 5.0, "mean_absolute_difference_in_changes_between_members_as_percent_of_their_mean_size": 30.0}}}, {"quantity": "the reaction energy, in eV", "methods_and_checks": [{"for": ["25%: a dangling bond on Si, backed by two Si and one Ge (a model of the Pb1 centre), with Si₀.₇₅Ge₀.₂₅"], "about": "Plane-wave PAW DFT, with waves that fade out about a cutoff of 510 eV and end at 561, the one k-point (¼, ¼, ¼) and 0.01 eV of Gaussian smearing. A learned potential proposed each route, and r²SCAN and HSE06 each relaxed its ends and its elastic band, unless a member's note says otherwise. The other hybrids are single points on HSE06's path, and the other functionals on r²SCAN's. Each member has its own lowest route, so the partner atoms can differ, as well as what the series changes. A route has a start and an end. Each is this route's own local minimum, with the reactants or the products side by side, and their lowest form can lie well under it. A site alone was relaxed once from the clean stack's structure, with no search for lower forms. Against 10 measured activation energies of H₂'s reaction with dangling bonds and of the H's loss, with zero-point terms, HSE06 was 0.35 eV off on average (16% of their size). That missed our marks, but beat predicting no change between like cases. The others' mean misses were: HISS 0.36 eV (17%), r²SCAN 0.39 eV (18%). At the Si and Ge of a channel, its barriers counted from H₂ in the gas were on average 0.33 eV too low (21%), and its energies to free an H atom 0.48 eV too high (18%). Some of the measured barriers count from H₂ dissolved in the oxide, which could move that first error by 0.1 eV (6%) either way. Those are all in Si, SiGe, SiC or SiO₂, and no other material's, passivant's or step's energy was checked. On SiO₂ on strained Si₀.₇₅Ge₀.₂₅(001): The disorder of so small a cell leaves a built-in field of about 0.5 V/nm in the film, in HSE06, which shifts its levels with depth. The alloy's order has two planes of pure Si and two of half Ge in turn, which a trend with depth will follow. The three planes beside interface 2 have no Ge."}, {"for": ["50%: a dangling bond on Si, backed by two Si and one Ge (a model of the Pb1 centre), with Si₀.₅Ge₀.₅"], "about": "Plane-wave PAW DFT, with waves that fade out about a cutoff of 510 eV and end at 561, the one k-point (¼, ¼, ¼) and 0.01 eV of Gaussian smearing. A learned potential proposed each route, and r²SCAN and HSE06 each relaxed its ends and its elastic band, unless a member's note says otherwise. The other hybrids are single points on HSE06's path, and the other functionals on r²SCAN's. Each member has its own lowest route, so the partner atoms can differ, as well as what the series changes. A route has a start and an end. Each is this route's own local minimum, with the reactants or the products side by side, and their lowest form can lie well under it. A site alone was relaxed once from the clean stack's structure, with no search for lower forms. Against 10 measured activation energies of H₂'s reaction with dangling bonds and of the H's loss, with zero-point terms, HSE06 was 0.35 eV off on average (16% of their size). That missed our marks, but beat predicting no change between like cases. The others' mean misses were: HISS 0.36 eV (17%), r²SCAN 0.39 eV (18%). At the Si and Ge of a channel, its barriers counted from H₂ in the gas were on average 0.33 eV too low (21%), and its energies to free an H atom 0.48 eV too high (18%). Some of the measured barriers count from H₂ dissolved in the oxide, which could move that first error by 0.1 eV (6%) either way. Those are all in Si, SiGe, SiC or SiO₂, and no other material's, passivant's or step's energy was checked. For SiO₂ on strained Si₀.₅Ge₀.₅(001), the HSE06 barrier for electrons from Si₀.₅Ge₀.₅ into amorphous SiO₂, as a mean over its interfaces, is 0.70 eV (23%) under one laboratory's measurement. On SiO₂ on strained Si₀.₅Ge₀.₅(001): The disorder of so small a cell leaves a built-in field of about 0.5 V/nm in the film, in HSE06, which shifts its levels with depth."}], "members": [{"member": "25%: a dangling bond on Si, backed by two Si and one Ge (a model of the Pb1 centre), with Si₀.₇₅Ge₀.₂₅", "note": "In HSE06 the end's H₂ is stretched, so it is bound to the site and not free. In r²SCAN the program warned that an end may lie above its minimum, which would make the barrier from it too low. In r²SCAN another route's start, with the reactants placed otherwise, lies 0.70 eV under this one's, so the barrier from there is that much higher. The two paths differ in whether Si102–H210 changes, so some of the functionals' spread may come from that.", "HSE06": 0.18, "HISS": 0.24, "r²SCAN": 0.16}, {"member": "50%: a dangling bond on Si, backed by two Si and one Ge (a model of the Pb1 centre), with Si₀.₅Ge₀.₅", "note": "In r²SCAN another route's start, with the reactants placed otherwise, lies 0.75 eV under this one's, so the barrier from there is that much higher.", "HSE06": -0.03, "HISS": 0.09}], "agreement": {"margin": 0.05, "all methods": {"on_each_member's_sign": {"agree": 1, "disagree": 0, "too_close_to_tell": 1}, "on_each_pair's_order": {"agree": 1, "disagree": 0}}, "HISS against HSE06": {"on_each_member's_sign": {"agree": 1, "disagree": 0, "too_close_to_tell": 1}, "on_each_pair's_order": {"agree": 1, "disagree": 0}, "mean_difference": 0.09, "mean_absolute_difference_as_percent_of_the_mean_size": 85.7, "mean_absolute_difference_in_changes_between_members_as_percent_of_their_mean_size": 28.6}}}]}